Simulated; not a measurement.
{"title": "Diffusion of Ni through Ti, as an interstitial", "series": ["Guests in Ti, between the sites", "Ni in elemental metals, between the sites"], "method": "Plane-wave PAW DFT in our DFT code, in a neutral periodic cell of the ideal crystal, of fixed size, at 0 K, with no zero-point energy or spin–orbit coupling. The learned potential PET-OMat-S 1.0 proposed starting structures, and gives none of the values. r²SCAN relaxed them with quicker settings: a 2×2×2 k-mesh, a smearing of 0.2 eV, coarser grids, larger cores for a host's late metals, and plane waves that fade out around 390 eV. r²SCAN's energies are single points at those structures, on a 6×6×5 mesh (interpolated from a coarser one) with that cutoff at 510 eV and a search for lower electronic and magnetic states, and are extrapolated from a smearing of 0.1 eV to none. PBEsol, RPBE and optB86b-vdW gave single points on the coarse mesh, with spin only where r²SCAN has moments and with those structures stretched to each one's own lattice, and take r²SCAN's correction for the mesh. As a second code, VASP repeated r²SCAN's single points on the coarse mesh, at 600 eV and with its own PAW datasets, and takes the same correction. It's left out where its run seems to have lost the guest's moment, or didn't converge.", "search": "The potential found 6 forms and tried 45 paths between them. r²SCAN then made 14 relaxations, screened the saddles that could matter by single points, and made 6 climbing-image elastic bands, from bent starts. No saddle's vibrations were calculated. The search lets the guest push out a host atom that stays near, but adds no other defect to the ideal crystal. This is diffusion through the perfect lattice, while in a real film grain boundaries are often much faster.", "definitions": "The migration barrier is the highest saddle of the lowest path found on which the guest can travel without end, over the defect's lowest form. The highest saddle over the guest's own element is the solution energy plus the barrier. The guest comes from face-centred cubic Ni, whose atoms' moments, in μB, are 0.7 in r²SCAN, 0.6 in PBEsol, 0.7 in RPBE and 0.6 in optB86b-vdW. A relaxation volume is by how much the defect would swell the crystal at a fixed shape (which the bulk modulus also assumes), and directions are on the conventional cell's three axes.", "known_errors": "Against measurements, the main method's activation energies, by the lower of both routes, were 24% off on average (0.28 eV, and at worst 56% too low, for Ni in Zr) for 5 fast diffusers in Ti and Zr. Differences between guests in one host were off by 0.26 eV, which is 26% of their mean size, and 6 of the 6 over 0.3 eV had the right sign. That misses our mark for the values. The barrier wasn't checked apart from the other terms. In tests, a final mesh 1.6 times as dense moved 9 barriers by 0.01 eV on average (0.4% of their size, and 0.03 eV at most), and 21 vacancies' formation energies by 0.03 eV on average (1.4% of their size, and 0.13 eV at most). Cells of twice the size moved 14 barriers by 0.09 eV on average (3.0% of their size, and 0.39 eV at most), and 12 vacancies' formation energies by 0.07 eV on average (2.3% of their size, and 0.29 eV at most). VASP in our DFT code's place moved 7 barriers by 0.01 eV on average (0.3% of their size, and 0.02 eV at most), and 4 vacancies' formation energies by 0.01 eV on average (0.3% of their size, and 0.02 eV at most). The search can miss a lower path or form. Of 53 routes that a test searched again, twice as hard and with other potentials, 4 ended with a saddle or a resting form over 0.1 eV lower, and 2 with one that much higher, by up to 23% of the barrier. ", "host": {"name": "Ti", "structure": "hexagonal close-packed", "space_group": "P6_3/mmc (194)", "r²SCAN lattice constants, Å": [2.936, 2.936, 4.639], "r²SCAN bulk modulus, GPa": 117, "supercell": "96 sites, at least 11.74 Å from their images"}, "values": {"migration barrier, eV": {"r²SCAN": 0.06, "PBEsol": 0.11, "RPBE": 0.12, "optB86b-vdW": 0.13, "r²SCAN in VASP": 0.06}, "solution energy, eV": {"r²SCAN": 1.2, "PBEsol": 1.12, "RPBE": 1.2, "optB86b-vdW": 1.11, "r²SCAN in VASP": 1.17}, "highest saddle over the guest's own element, eV": {"r²SCAN": 1.26, "PBEsol": 1.23, "RPBE": 1.32, "optB86b-vdW": 1.24, "r²SCAN in VASP": 1.24}, "highest saddle over the guest on a host's site, eV": {"r²SCAN": 1.22, "PBEsol": 1.35, "RPBE": 1.4, "optB86b-vdW": 1.38, "r²SCAN in VASP": 1.21}, "directions": "That barrier is for travel along [0 0 1] or any equivalent. No way in all three dimensions was established.", "agreement": "r²SCAN, PBEsol, RPBE and optB86b-vdW put the migration barrier from 0.06 to 0.13 eV, a spread of 117% of r²SCAN's value."}, "rates": {"about": "Each is log₁₀ of a rate in s⁻¹, as ν exp(−E/kT) with that functional's energy. ν is 1.5 THz, the frequency in a sine-shaped well of the limiting hop's r²SCAN height, length and mass. That leaves out the entropy and the number of equivalent hops, which can add two or more decades, and an error of 0.1 eV is 0.75 decades at 400 °C. Where the barrier is under a few kT, this law doesn't hold.", "one interstitial's passages over the highest saddle": {"100 °C": {"r²SCAN": 11.3, "PBEsol": 10.6, "RPBE": 10.5, "optB86b-vdW": 10.4}, "400 °C": {"r²SCAN": 11.7, "PBEsol": 11.3, "RPBE": 11.2, "optB86b-vdW": 11.2}, "800 °C": {"r²SCAN": 11.9, "PBEsol": 11.6, "RPBE": 11.6, "optB86b-vdW": 11.6}}}, "the lowest form, in r²SCAN": {"form": "The guest lies off the sites, 1.35 Å from the nearest. Empty or shared site: Ti (1.4 Å from the guest). An atom of Ti lies off the sites, 2.17 Å from the guest.", "guest's nearest atoms' distances, Å": {"Ti": [2.17, 2.31, 2.31, 2.4, 2.4]}, "guest's moment, μB": 0.0, "relaxation volume, Å³": 13.7, "atoms around the guest (x y z from it, Å)": "Ti 1.57 -0.90 -1.19; Ti -2.14 -0.53 -0.70; Ti -0.61 2.12 -0.70; Ti -0.51 -1.45 1.84; Ti 1.01 1.17 1.84; Ti -1.97 1.14 1.67; Ti -0.41 -3.01 -0.58; Ti 2.40 1.87 -0.57; Ti 2.36 -1.36 1.51; Ti -0.54 -1.43 -2.95; Ti 0.97 1.18 -2.96"}, "the highest saddle, in r²SCAN": {"on a hop in which": "the guest moves 1.3 Å and an atom of Ti moves 1.07 Å", "guest's nearest atoms' distances, Å": {"Ti": [2.14, 2.18, 2.25, 2.7, 2.7]}, "guest's moment, μB": 0.0, "relaxation volume, Å³": 13.1, "atoms around the guest (x y z from it, Å)": "Ti -1.45 1.58 0.00; Ti 0.41 -2.14 0.00; Ti 2.14 0.71 0.00; Ti -1.16 -0.90 -2.26; Ti -1.16 -0.90 2.26; Ti 0.38 1.58 -2.30; Ti 0.38 1.58 2.31; Ti 1.81 -1.00 -2.28; Ti 1.81 -1.00 2.28; Ti -2.58 -1.70 0.00; Ti 0.52 3.28 0.00"}, "path": {"about": "Energies here are r²SCAN's with the quicker settings, over form A, which is the lowest with the final ones. These hops can be repeated without end, and each round advances the guest by 2.32 Å along [0 0 1] on average.", "forms": {"A": {"energy, eV": 0.0, "form": "The guest lies off the sites, 1.35 Å from the nearest. Empty or shared site: Ti (1.4 Å from the guest). An atom of Ti lies off the sites, 2.17 Å from the guest."}}, "hops": [{"from": "A", "to": "A", "in which": "the guest moves 1.3 Å and an atom of Ti moves 1.07 Å", "top, eV": 0.07}, {"from": "A", "to": "A", "in which": "the guest moves 1.09 Å", "top, eV": 0.06}]}, "run_times": ["r²SCAN relaxation of the perfect supercell, in our DFT code (96 atoms): 96 s on 16 vCPUs (AMD EPYC).", "r²SCAN single points at the full cutoff, on the fine mesh with a search for lower electronic states, and on the coarse mesh, in our DFT code, 5 runs (96 to 97 atoms): 629 to 1,040 s each on 16 vCPUs (AMD EPYC).", "single points in PBEsol, RPBE, optB86b-vdW, in our DFT code, 2 runs (96 to 97 atoms): 228 to 1,016 s each on 8 vCPUs (AMD EPYC).", "relaxations of a reference crystal or molecule in each functional, in our DFT code, 4 runs (1 to 2 atoms): 7 to 18 s each on 8 vCPUs (AMD EPYC).", "a search for forms and paths with the learned potential PET-OMat-S 1.0, which only proposes structures (97 atoms): 266 s on 8 vCPUs (AMD EPYC).", "a stretch of the search for the lowest path, which is many r²SCAN relaxations and elastic bands, in our DFT code, 7 runs (97 atoms): 3 to 5,535 s each on 16 vCPUs (AMD EPYC, Intel Xeon)."]}